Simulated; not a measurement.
{"formula": "CaSn3Br8", "space_group": "R-3m", "property": "Mössbauer parameters", "of": {"nucleus": "119Sn"}, "method": {"name": "r²SCAN+rVV10", "program": "dft", "known_error": "In our tests its isomer shifts missed 27 measured ones by 0.12 mm/s on average, and its splittings were typically a quarter off, and too large for tin(II)."}, "notes": ["The parameters are for atoms at rest. Velocities are for the γ ray of 23.87 keV. The splitting has the sign of eQVzz, for the excited level's tabulated quadrupole moment Q of −132 mb (Stone, IAEA, INDC(NDS)-0833, 2021).", "The isomer shift is against CaSnO₃ or SnO₂, from the density at the nucleus by a straight line that is fitted to the measured shifts of 27 sites. How well it ranks similar crystals hasn't been tested.", "Spin–orbit coupling is left out, which can move the gradients at and beside Sn. In our tests it moved some heavy elements' by next to nothing, and Bi's in Bi₂Se₃ by over half.", "The remaining notes are on the crystal's structure and ground state.", "The gap of a halide in r²SCAN+rVV10 is typically 25 to 35% too narrow, by our tests."], "structure": {"cell": {"a": 8.625, "c": 18.731}, "sites": [["Ca", "3a", 0, 0, 0], ["Sn", "9e", 0.5, 0, 0], ["Br", "6c", 0, 0, 0.2451], ["Br", "18h", 0.1619, 0.8381, 0.0855]], "relaxed_in": "r²SCAN+rVV10", "starting_structure": "a calculated one from the Alexandria database"}, "values": {"sites": {"Sn": {"isomer_shift_mm_per_s": 4.26, "quadrupole_splitting_mm_per_s": -0.19, "Vzz_1e21_V_per_m2": 2.33, "asymmetry": 0.08, "Vzz_axis": "at 55° to its shortest bond (to Br)"}}}, "ground_state": {"method": "r²SCAN+rVV10", "program": "dft", "energy_above_hull_meV_per_atom": 36, "magnetic_order": "none"}, "notes_on_the_results": {"notes": ["By Löwdin's projections, Sn's valence shell holds 1.98 s and 1.43 p electrons, of which the p orbital along the axis of Vzz holds 0.45 electrons, and the two across it 0.49 each on average. These counts move charge from anions to cations, so they compare only between sites with like neighbours, and to about 0.03 electron. In our tests an imbalance of under 0.2 electron followed the gradient poorly. In a few test crystals an s electron was worth about +3.6 mm/s of shift, and a p electron −0.4."]}, "run_times": {"this_property": ["r²SCAN+rVV10 single point with electric field gradients (12 atoms, 98 k-points): 30 s on 4 vCPUs (Intel Xeon).", "r²SCAN+rVV10 single point (12 atoms, 98 k-points): 36 s on 4 vCPUs (Intel Xeon).", "Together these used 4.4 vCPU-minutes."]}}